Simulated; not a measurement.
{"formula": "C7H9Cl4Hg2NO", "space_group": "P-1", "property": "electric field gradients and quadrupole couplings", "method": {"name": "r²SCAN+rVV10", "program": "dft", "known_error": "These runs use's own PAW data, which differ from the ground state's."}, "notes": ["The gradients are for atoms at rest. Vzz is the tensor's principal value of largest size. A coupling is the size of eQVzz/h, for the isotope's tabulated quadrupole moment Q (Stone, IAEA, INDC(NDS)-0833, 2021). A site's number counts its element's sites in the structure's order.", "Spin–orbit coupling is left out, which can move the gradients at and beside Hg. In our tests it moved some heavy elements' by next to nothing, and Bi's in Bi₂Se₃ by over half.", "Our tests had no ²H, and no ¹⁴N in a molecule. Where water or a CH₃, NH₃ or NH₄ group turns, a measured coupling is an average, and can be far smaller.", "The remaining notes are on the crystal's structure and ground state.", "The gap in r²SCAN+rVV10 is typically 20 to 30% too narrow, by our tests."], "caution": "Some of these results are doubtful; see the notes after them.", "values": {"sites": {"N": {"Vzz_1e21_V_per_m2": -3.05, "asymmetry": 0.23, "isotope": "14N", "quadrupole_coupling_size_MHz": 1.51, "highest_NQR_line_MHz": 1.22}, "H1": {"Vzz_1e21_V_per_m2": 2.6, "asymmetry": 0.03, "isotope": "2H", "quadrupole_coupling_size_MHz": 0.18, "highest_NQR_line_MHz": 0.136}, "H2": {"Vzz_1e21_V_per_m2": 2.53, "asymmetry": 0.03, "isotope": "2H", "quadrupole_coupling_size_MHz": 0.175, "highest_NQR_line_MHz": 0.132}, "H3": {"Vzz_1e21_V_per_m2": 2.67, "asymmetry": 0.07, "isotope": "2H", "quadrupole_coupling_size_MHz": 0.184, "highest_NQR_line_MHz": 0.142}, "H4": {"Vzz_1e21_V_per_m2": 2.66, "asymmetry": 0.04, "isotope": "2H", "quadrupole_coupling_size_MHz": 0.184, "highest_NQR_line_MHz": 0.139}, "H5": {"Vzz_1e21_V_per_m2": 2.71, "asymmetry": 0.09, "isotope": "2H", "quadrupole_coupling_size_MHz": 0.187, "highest_NQR_line_MHz": 0.145}, "H6": {"Vzz_1e21_V_per_m2": 2.8, "asymmetry": 0.05, "isotope": "2H", "quadrupole_coupling_size_MHz": 0.194, "highest_NQR_line_MHz": 0.148}, "H7": {"Vzz_1e21_V_per_m2": 2.57, "asymmetry": 0.08, "isotope": "2H", "quadrupole_coupling_size_MHz": 0.178, "highest_NQR_line_MHz": 0.137}, "H8": {"Vzz_1e21_V_per_m2": 2.51, "asymmetry": 0.07, "isotope": "2H", "quadrupole_coupling_size_MHz": 0.174, "highest_NQR_line_MHz": 0.133}, "H9": {"Vzz_1e21_V_per_m2": 3.69, "asymmetry": 0.15, "isotope": "2H", "quadrupole_coupling_size_MHz": 0.255, "highest_NQR_line_MHz": 0.201}, "Hg1": {"Vzz_1e21_V_per_m2": -34.3, "asymmetry": 0.44, "Vzz_axis": "towards a neighbouring Cl", "isotope": "201Hg", "quadrupole_coupling_size_MHz": 321, "highest_NQR_line_MHz": 166}, "Hg2": {"Vzz_1e21_V_per_m2": -50.7, "asymmetry": 0.37, "Vzz_axis": "along its bonds to Cl and N", "isotope": "201Hg", "quadrupole_coupling_size_MHz": 475, "highest_NQR_line_MHz": 243}, "C1": {"Vzz_1e21_V_per_m2": -0.85, "asymmetry": 0.94}, "C2": {"Vzz_1e21_V_per_m2": 3.08, "asymmetry": 0.94}, "C3": {"Vzz_1e21_V_per_m2": 3.24, "asymmetry": 0.2}, "C4": {"Vzz_1e21_V_per_m2": 4.64, "asymmetry": 0.07}, "C5": {"Vzz_1e21_V_per_m2": 3.23, "asymmetry": 0.99}, "C6": {"Vzz_1e21_V_per_m2": 3.1, "asymmetry": 0.1}, "C7": {"Vzz_1e21_V_per_m2": 3.64, "asymmetry": 0.44}, "O": {"Vzz_1e21_V_per_m2": -15.9, "asymmetry": 0.97, "isotope": "17O", "quadrupole_coupling_size_MHz": 9.85, "highest_NQR_line_MHz": 2.62}, "Cl1": {"Vzz_1e21_V_per_m2": 16.3, "asymmetry": 0.49, "isotope": "35Cl", "quadrupole_coupling_size_MHz": 32.3, "highest_NQR_line_MHz": 16.8}, "Cl2": {"Vzz_1e21_V_per_m2": -7.59, "asymmetry": 0.99, "isotope": "35Cl", "quadrupole_coupling_size_MHz": 15.0, "highest_NQR_line_MHz": 8.64}, "Cl3": {"Vzz_1e21_V_per_m2": 20.4, "asymmetry": 0.2, "isotope": "35Cl", "quadrupole_coupling_size_MHz": 40.4, "highest_NQR_line_MHz": 20.3}, "Cl4": {"Vzz_1e21_V_per_m2": 15.9, "asymmetry": 0.2, "isotope": "35Cl", "quadrupole_coupling_size_MHz": 31.4, "highest_NQR_line_MHz": 15.8}}}, "structure": {"cell": {"a": 7.367, "b": 9.484, "c": 9.542, "alpha": 77.06, "beta": 78.83, "gamma": 87.79}, "sites": [["N", "2i", 0.2197, 0.1885, 0.0246], ["H", "2i", 0.0562, -0.0098, 0.3533], ["H", "2i", 0.0622, 0.1815, 0.2965], ["H", "2i", 0.1721, 0.8368, 0.1847], ["H", "2i", 0.2529, 0.8167, 0.9243], ["H", "2i", 0.2873, 0.2806, 0.8039], ["H", "2i", 0.3044, 0.0455, 0.7283], ["H", "2i", 0.279, 0.0979, 0.4628], ["H", "2i", 0.3885, 0.9812, 0.35], ["H", "2i", 0.5165, 0.7516, 0.6744], ["Hg", "2i", 0.2312, 0.5158, 0.5508], ["Hg", "2i", 0.2564, 0.3931, 0.0773], ["C", "2i", 0.1411, 0.0826, 0.2877], ["C", "2i", 0.1855, 0.0679, 0.1322], ["C", "2i", 0.1982, 0.9327, 0.0971], ["C", "2i", 0.2423, 0.9218, 0.9521], ["C", "2i", 0.2617, 0.1793, 0.8836], ["C", "2i", 0.2723, 0.0479, 0.8433], ["C", "2i", 0.3167, 0.0844, 0.3501], ["O", "2i", 0.4331, 0.2001, 0.2617], ["Cl", "2i", 0.0487, 0.307, 0.5583], ["Cl", "2i", 0.1394, 0.5649, 0.8192], ["Cl", "2i", 0.3667, 0.5805, 0.1622], ["Cl", "2i", 0.465, 0.7026, 0.4661]], "relaxed_in": "r²SCAN+rVV10", "starting_structure": "a measured one from the Crystallography Open Database"}, "ground_state": {"method": "r²SCAN+rVV10", "program": "dft", "energy_above_hull_meV_per_atom": 179, "magnetic_order": "none"}, "notes_on_the_results": {"notes": ["We haven't compared a gradient at Hg1 and Hg2 with measurement, so the known error doesn't cover it.", "Where the asymmetry is near 1, Vzz's sign and axis say little."]}, "run_times": {"this_property": ["r²SCAN+rVV10 single point with electric field gradients (48 atoms, 72 k-points): 1.9 min on 4 vCPUs (Intel Xeon)."]}}